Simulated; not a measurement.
{"formula": "ThNpS2", "space_group": "R-3m", "property": "magnetic ground state among collinear orders", "method": {"name": "r²SCAN", "program": "dft", "known_error": "On compounds of Ce, Yb and the actinides in our tests, it told rightly whether a magnet has a net moment or is an antiferromagnet in 29 of 41, and gave moments to 30 of 43 that have no magnetic order."}, "notes": ["The moments are spins alone, and a site's is that within a sphere whose radius is about 0.4 of its atom's shortest bond.", "The values with spin–orbit coupling rest on a further run, with no atom moved and the spins started along c. All the others leave it out. A small change in an actinide's spin doesn't show that the coupling matters little.", "The polarisation is averaged over about 0.1 eV.", "A partly filled 5f shell has several states in r²SCAN, and a calculation can end in one that is up to 0.1 eV per atom above the lowest, with another gap and another ranking of the magnetic orders. In our tests, r²SCAN's volumes for metals with moments on uranium, plutonium or americium ran from 6% too small to 15% too large.", "The moments on neptunium are the spins alone, without the orbital moment, which opposes the spin and is usually as large or larger. The real moments on neptunium, and their order, may be quite different, and in many such metals they vanish.", "The fillings of the 5f orbitals in these states weren't compared, so some of the difference between them may not be a coupling of the spins.", "DFT can miss strong correlation in the 5f bands of neptunium, so the real states at the Fermi level may be quite different.", "r²SCAN can give a metal moments that are too large, or that the real one lacks, and can choose the wrong order."], "caution": "Some of these results are doubtful; see the notes after them.", "values": {"magnetic_order": "ferromagnetic", "kind_of_order_is_decided_in_this_method": true, "net_moment_μB_per_formula_unit": 4.0, "magnetisation_T": 0.51, "site_moments_μB": {"Th": -0.03, "Np": 3.62}, "spin_polarisation_at_fermi_level_percent": 7, "with_spin_orbit": {"sizes_of_spin_moments_μB": {"Np": 3.43}, "net_spin_moment_μB_per_formula_unit": 3.81}, "without_it_on_the_same_k_points": {"sizes_of_spin_moments_μB": {"Np": 3.61}, "net_spin_moment_μB_per_formula_unit": 3.99}, "list_of_orders": [{"order": "parallel spins", "energy_meV_per_magnetic_atom": 0}, {"order": "spins opposed in 2/3 of the Np–Np pairs at 4.00 Å, 2/3 at 6.93 Å and 1/3 at 6.97 Å", "energy_meV_per_magnetic_atom": 32}, {"order": "spins opposed in 1/3 of the Np–Np pairs at 4.00 Å, 2/3 at 6.93 Å and 1/6 at 6.97 Å", "energy_meV_per_magnetic_atom": 35}, {"order": "spins opposed in 2/3 of the Np–Np pairs at 4.00 Å, 1/3 at 6.93 Å and 2/3 at 6.97 Å", "energy_meV_per_magnetic_atom": 66}]}, "structure": {"cell": {"a": 3.999, "c": 19.766}, "sites": [["Th", "3a", 0, 0, 0], ["Np", "3b", 0, 0, 0.5], ["S", "6c", 0, 0, 0.2477]], "relaxed_in": "r²SCAN", "starting_structure": "a calculated one from the Alexandria database"}, "ground_state": {"method": "r²SCAN", "program": "dft", "energy_above_hull_meV_per_atom": 0}, "notes_on_the_results": {"notes": ["By their coarse meshes of k-points, the list's energies can be several meV off.", "This is the lowest state found from 11 collinear starts. The list's distances and energies, per Np, are from rougher runs with fewer k-points, on the structure relaxed from parallel spins. With the two compared states relaxed and with the full k-points, the best other state lies 42 meV per Np higher. The list leaves out further states, from +67 up."]}}